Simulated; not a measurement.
{"formula": "Cs2TiGe3O9", "space_group": "P6_3/m", "property": "electric field gradients and quadrupole couplings", "method": {"name": "r²SCAN", "program": "dft", "known_error": "In our tests on 74 crystals, 83 quadrupole couplings of various elements lay typically 10% from the measured ones, and within 25% four times in five, though small ones can be far off."}, "notes": ["The gradients are for atoms at rest. Vzz is the tensor's principal value of largest size. A coupling is the size of eQVzz/h, for the isotope's tabulated quadrupole moment Q (Stone, IAEA, INDC(NDS)-0833, 2021). A site's number counts its element's sites in the structure's order.", "The remaining notes are on the crystal's structure and ground state.", "In a wide-gap oxide of Ti, V, Nb, Ta, Mo or W, the gap in r²SCAN is typically 0 to 15% below the measured edge of absorption, by our tests."], "caution": "Some of these results are doubtful; see the notes after them.", "structure": {"cell": {"a": 7.219, "c": 10.425}, "sites": [["Cs", "4f", "1/3", "2/3", 0.0573], ["Ti", "2b", 0, 0, 0], ["Ge", "6h", 0.3694, 0.1398, 0.25], ["O", "6h", 0.4948, 0.4226, 0.25], ["O", "12i", 0.0339, 0.7962, 0.6077]], "relaxed_in": "r²SCAN", "starting_structure": "a measured one from the Crystallography Open Database"}, "values": {"sites": {"Cs": {"Vzz_1e21_V_per_m2": 11.2, "asymmetry": 0.0, "isotope": "133Cs", "quadrupole_coupling_size_MHz": 0.931, "highest_NQR_line_MHz": 0.2}, "Ti": {"Vzz_1e21_V_per_m2": -1.36, "asymmetry": 0.0, "Vzz_axis": "along c", "isotope": "49Ti", "quadrupole_coupling_size_MHz": 8.1, "highest_NQR_line_MHz": 1.74}, "Ge": {"Vzz_1e21_V_per_m2": 9.0, "asymmetry": 0.89, "isotope": "73Ge", "quadrupole_coupling_size_MHz": 42.7, "highest_NQR_line_MHz": 6.64}, "O1": {"Vzz_1e21_V_per_m2": 11.4, "asymmetry": 0.52, "isotope": "17O", "quadrupole_coupling_size_MHz": 7.08, "highest_NQR_line_MHz": 2.03}, "O2": {"Vzz_1e21_V_per_m2": 10.2, "asymmetry": 0.06, "isotope": "17O", "quadrupole_coupling_size_MHz": 6.33, "highest_NQR_line_MHz": 1.9}}}, "ground_state": {"method": "r²SCAN", "program": "dft", "energy_above_hull_meV_per_atom": 0, "magnetic_order": "none"}, "notes_on_the_results": {"notes": ["Where the asymmetry is near 1, Vzz's sign and axis say little."]}, "run_times": {"this_property": ["r²SCAN single point with electric field gradients (30 atoms, 100 k-points): 9 s on 16 vCPUs (AMD EPYC)."]}}